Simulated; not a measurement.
{"formula": "Ca2MgF6", "space_group": "P4_2/mnm", "property": "phonon spectrum", "method": {"name": "harmonic phonons by finite displacements in r²SCAN", "program": "The DFT code for the forces and phonopy 4.13 for the interpolation, with our own scripts for the force constants and sums", "known_error": "In our tests of r²SCAN on insulators without moments, the highest optical frequency at Γ, without any longitudinal shift, was typically 1.3% from the measured one (91 crystals) and the entropy at 298 K 1.2% (62), with nine in ten within about 6 and 4%, but one soft polar mode was 30% too low."}, "notes": ["The force constants are from frozen waves at 8 distinct wavevectors, on a superlattice that is at least 14 Å across.", "The LO–TO splitting is from Born charges and ε∞ found by perturbation theory with r²SCAN.", "The optical frequencies at Γ are without the shift of the longitudinal modes.", "The sums over the modes are given whether or not the crystal survives to each temperature, and leave out anharmonicity and thermal expansion.", "An instability between the calculated wavevectors could be missed, as could a weak one to a uniform strain.", "The Debye temperature is that of a Debye spectrum with the same mean frequency, and can lie far from the usual one, which rests on the sound waves.", "The dispersion's lines are in the reciprocal axes of the conventional cell, and run from Γ up to the wave that doubles the primitive cell. A point with * is interpolated, which is least sure for the lowest branches, and can make a real mode imaginary. At ζ = 0 the longitudinal modes have their shift for that direction.", "The remaining notes are on the crystal's structure and ground state.", "The gap of a halide in r²SCAN is typically 25 to 35% too narrow, by our tests."], "structure": {"cell": {"a": 4.995, "c": 10.111}, "sites": [["Ca", "4e", 0, 0, 0.334], ["Mg", "2a", 0, 0, 0], ["F", "4f", 0.2846, 0.2846, 0], ["F", "8j", 0.315, 0.315, 0.349]], "relaxed_in": "r²SCAN", "starting_structure": "a calculated one from the Alexandria database"}, "values": {"has_imaginary_modes": false, "highest_frequency_cm-1": 545, "optical_frequencies_at_gamma_cm-1": [51, 74, 74, 99, 111, 111, 133, 141, 141, 143, 157, 157, 181, 191, 191, 221, 223, 223, 228, 236, 245, 269, 270, 270, 293, 293, 303, 303, 309, 325, 325, 326, 339, 339, 340, 341, 350, 365, 365, 367, 386, 393, 393, 396, 396, 403, 446, 452, 463, 480, 520], "highest_longitudinal_frequency_at_gamma_cm-1": 545, "frequencies_at_zone_boundary_cm-1": {"M": [21, 21, 68, 68, 101, 101, 121, 121, 123, 123, 132, 132, 147, 147, 150, 150, 176, 176, 179, 179, 234, 234, 260, 260, 266, 266, 273, 273, 309, 309, 323, 323, 328, 328, 339, 339, 342, 342, 366, 366, 377, 377, 396, 396, 397, 397, 414, 414, 423, 423, 457, 457, 463, 463], "A": [29, 29, 79, 79, 104, 104, 121, 121, 132, 132, 142, 142, 147, 147, 152, 152, 176, 176, 179, 179, 214, 214, 225, 225, 279, 279, 286, 286, 300, 300, 326, 326, 327, 327, 348, 348, 366, 366, 366, 366, 374, 374, 388, 388, 397, 397, 404, 404, 429, 429, 452, 452, 465, 465], "Z": [48, 48, 49, 49, 71, 71, 106, 106, 120, 120, 144, 144, 160, 160, 172, 172, 198, 198, 198, 198, 201, 201, 238, 238, 275, 275, 288, 288, 309, 309, 316, 316, 328, 328, 330, 330, 340, 340, 353, 353, 365, 365, 391, 391, 394, 394, 395, 395, 450, 450, 462, 462, 536, 536], "R": [91, 91, 104, 104, 108, 108, 117, 117, 140, 140, 159, 159, 162, 162, 182, 182, 184, 184, 192, 192, 198, 198, 251, 251, 259, 259, 277, 277, 283, 283, 298, 298, 308, 308, 317, 317, 329, 329, 372, 372, 383, 383, 390, 390, 396, 396, 410, 410, 443, 443, 489, 489, 496, 496], "X": [91, 91, 94, 94, 108, 108, 117, 117, 139, 139, 141, 141, 165, 165, 170, 170, 188, 188, 198, 198, 224, 224, 256, 256, 267, 267, 275, 275, 280, 280, 304, 304, 304, 304, 313, 313, 330, 330, 353, 353, 360, 360, 396, 396, 400, 400, 442, 442, 449, 449, 455, 455, 510, 510]}, "dispersion_cm-1": {"(ζ, 0, 0)": {"ζ = 0": [0, 0, 0, 51, 74, 74, 99, 111, 112, 133, 141, 141, 143, 157, 177, 181, 191, 214, 221, 223, 223, 228, 236, 245, 269, 270, 270, 293, 295, 303, 303, 309, 325, 326, 329, 339, 340, 341, 343, 350, 365, 365, 367, 386, 393, 394, 396, 403, 446, 452, 463, 480, 520, 541], "ζ = 1/4*": [50, 71, 75, 93, 93, 98, 99, 120, 121, 122, 140, 143, 150, 161, 163, 171, 199, 200, 215, 216, 226, 228, 242, 250, 251, 269, 271, 286, 296, 301, 304, 308, 314, 320, 322, 323, 324, 337, 347, 353, 355, 366, 379, 395, 395, 402, 404, 428, 447, 451, 469, 484, 495, 531], "ζ = 1/2": [91, 91, 94, 94, 108, 108, 117, 117, 139, 139, 141, 141, 165, 165, 170, 170, 188, 188, 198, 198, 224, 224, 256, 256, 267, 267, 275, 275, 280, 280, 304, 304, 304, 304, 313, 313, 330, 330, 353, 353, 360, 360, 396, 396, 400, 400, 442, 442, 449, 449, 455, 455, 510, 510]}, "(ζ, ζ, 0)": {"ζ = 0": [0, 0, 0, 51, 74, 74, 99, 111, 112, 133, 141, 141, 143, 157, 177, 181, 191, 214, 221, 223, 223, 228, 236, 245, 269, 270, 270, 293, 295, 303, 303, 309, 325, 326, 329, 339, 340, 341, 343, 350, 365, 365, 367, 386, 393, 394, 396, 403, 446, 452, 463, 480, 520, 541], "ζ = 1/4": [44, 50, 67, 86, 96, 108, 115, 128, 131, 132, 143, 145, 150, 153, 154, 170, 184, 196, 201, 204, 215, 231, 250, 255, 267, 268, 271, 273, 287, 300, 306, 312, 313, 315, 324, 330, 337, 342, 357, 360, 364, 365, 383, 396, 401, 402, 408, 427, 434, 443, 464, 473, 486, 515], "ζ = 1/2": [21, 21, 68, 68, 101, 101, 121, 121, 123, 123, 132, 132, 147, 147, 150, 150, 176, 176, 179, 179, 234, 234, 260, 260, 266, 266, 273, 273, 309, 309, 323, 323, 328, 328, 339, 339, 342, 342, 366, 366, 377, 377, 396, 396, 397, 397, 414, 414, 423, 423, 457, 457, 463, 463]}, "(0, 0, ζ)": {"ζ = 0": [0, 0, 0, 51, 74, 74, 99, 111, 111, 133, 141, 141, 143, 157, 157, 181, 191, 191, 221, 223, 223, 228, 236, 245, 269, 270, 270, 293, 293, 303, 303, 324, 325, 325, 339, 339, 340, 341, 350, 357, 365, 365, 367, 393, 393, 396, 396, 403, 445, 446, 463, 480, 520, 545], "ζ = 1/4*": [25, 25, 57, 61, 67, 67, 88, 108, 108, 143, 144, 144, 156, 163, 163, 175, 182, 192, 192, 214, 214, 231, 243, 244, 272, 272, 273, 291, 291, 309, 309, 326, 326, 330, 336, 336, 341, 342, 349, 351, 365, 365, 377, 394, 394, 396, 396, 401, 444, 452, 459, 472, 526, 543], "ζ = 1/2": [48, 48, 49, 49, 71, 71, 106, 106, 120, 120, 144, 144, 160, 160, 172, 172, 198, 198, 198, 198, 201, 201, 238, 238, 275, 275, 288, 288, 309, 309, 316, 316, 328, 328, 330, 330, 340, 340, 353, 353, 365, 365, 391, 391, 394, 394, 395, 395, 450, 450, 462, 462, 536, 536]}}, "density_of_states": {"bin_width_cm-1": 40, "percent_of_modes": [0, 4, 10, 11, 9, 8, 7, 11, 11, 12, 5, 7, 3, 1]}, "mean_frequency_cm-1": 270, "mean_frequency_by_element_cm-1": {"Ca": 240, "Mg": 334, "F": 269}, "debye_temperature_of_the_mean_frequency_K": 517, "widest_gap_cm-1": 0, "zero_point_energy_meV_per_atom": 50.1, "vibrational_free_energy_meV_per_atom": {"50 K": 50, "100 K": 48, "200 K": 37, "298 K": 16, "600 K": -85, "1000 K": -277}, "vibrational_entropy_J_per_K_mol_atoms": {"50 K": 1.6, "100 K": 6.0, "200 K": 15.8, "298 K": 23.7, "600 K": 39.7, "1000 K": 52.1}, "isochoric_heat_capacity_J_per_K_mol_atoms": {"50 K": 3.6, "100 K": 9.9, "200 K": 18.0, "298 K": 21.3, "600 K": 23.9, "1000 K": 24.6}, "isochoric_specific_heat_at_298_K_J_per_g_K": 0.877, "mean_on_site_force_constant_N_per_m": {"Ca": 168, "Mg": 179, "F": 98}, "rms_displacement_along_one_axis_at_298_K_Å": {"Ca": 0.1, "Mg": 0.088, "F": 0.123}, "rms_displacement_along_one_axis_at_0_K_Å": {"Ca": 0.05, "Mg": 0.052, "F": 0.067}, "rms_displacement_by_axis_at_298_K_Å": {"Ca": {"c": 0.082, "perpendicular to c": 0.109}, "Mg": {"c": 0.08, "perpendicular to c": 0.092}, "F": {"c": 0.107, "perpendicular to c": 0.13}}}, "ground_state": {"method": "r²SCAN", "program": "dft", "energy_above_hull_meV_per_atom": 70, "magnetic_order": "none"}, "notes_on_the_results": {"notes": ["The zone's boundary is listed only where a wave doubles the cell. The softest mode there has 53% of its kinetic energy on F and 47% on Ca. Ca moves furthest.", "The spectrum has no gap wider than 6 cm⁻¹."]}, "run_times": {"this_property": ["r²SCAN single point, 11 runs (18 atoms, 64 k-points): 14 to 26 s each on 4 vCPUs (AMD EPYC), summing to 4.3 min.", "r²SCAN single point, 49 runs: from 12 s (36 atoms, 32 k-points) to 32 s (72 atoms, 16 k-points) on 16 vCPUs, summing to 16 min.", "r²SCAN DFPT permittivity and Born charges with their ground state (18 atoms, 75 k-points, further k-points of its own for the field's response): 14 s on 16 vCPUs (AMD EPYC).", "phonopy, phonon spectrum and thermal properties from given force constants (18 atoms): 4 s on 4 vCPUs (Intel Xeon).", "phonopy, phonon density of states from given force constants (18 atoms): 2 s on 4 vCPUs (Intel Xeon).", "phonopy, phonon dispersion from given force constants (18 atoms): 2 s on 4 vCPUs (Intel Xeon).", "Together these used 4.7 vCPU-hours."]}}